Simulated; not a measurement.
{"formula": "RbK3Br4", "space_group": "Cmmm", "property": "refractive index and optical absorption", "method": {"name": "r²SCAN+rVV10 by independent particles, moved to HSE06's gap, without excitons, local fields, phonons or spin–orbit coupling", "program": "dft", "known_error": "In our tests on 54 crystals with direct gaps over 1.2 eV, it missed the refractive index measured below the gap by 3% on average, while Abbe numbers were about a quarter too high, and absorption near the edge was often only half the measured."}, "notes": ["The onsets rest on HSE06's gap, which is too narrow in such halides, and leave out excitons, which lower a real edge and so take back part of that error. In our tests on five, that gap lay from 1.5 eV under the measured edge of absorption to 0.3 above it.", "The remaining notes are on the crystal's structure and ground state.", "The gap of a halide in r²SCAN+rVV10 is typically 25 to 35% too narrow, by our tests."], "caution": "Some of these results are doubtful; see the notes after them.", "structure": {"cell": {"a": 9.369, "b": 13.241, "c": 4.678}, "sites": [["Rb", "2a", 0, 0, 0], ["K", "2b", 0.5, 0, 0], ["K", "4f", 0.25, 0.25, 0.5], ["Br", "4h", 0.2587, 0, 0.5], ["Br", "4i", 0, 0.2543, 0]], "relaxed_in": "r²SCAN+rVV10", "starting_structure": "a calculated one from the Alexandria database"}, "values": {"refractive_index_at_long_wavelengths": 1.61, "electronic_permittivity": 2.59, "refractive_index_at_589_nm": 1.63, "birefringence_at_long_wavelengths": 0.0, "birefringence_at_589_nm": 0.0, "abbe_number": 39, "onset_of_direct_absorption_at_1_per_μm_eV": 5.63, "onset_above_band_gap_eV": 0.01, "onset_of_direct_absorption_at_10_per_μm_eV": 6.38, "direct_absorption_at_589_nm_per_μm": 0, "efficiency_of_an_ideal_solar_cell_0.5_μm_thick_by_direct_absorption_percent": 0.0}, "ground_state": {"method": "r²SCAN+rVV10", "program": "dft", "energy_above_hull_meV_per_atom": 4, "magnetic_order": "none"}, "notes_on_the_results": {"notes": ["Every transition is moved up by 0.64 eV, which makes the least direct gap 5.62 eV, as in HSE06. That is also its band gap.", "The transition across r²SCAN+rVV10's least direct gap, at Γ, is allowed: its Kane energy 2|p|²/m is 7.40 eV, as a mean over polarisations (7.4 along a, 7.5 along b and 7.3 along c). That is summed over the 3 transitions within about 0.03 eV of the lowest.", "Up to 13 eV, the mean ε₂, smoothed by 0.1 eV, has peaks of 4.5 at 8.2 eV and 4.9 at 10.6 eV.", "Spin–orbit coupling, which is left out, narrows the least direct gap by 0.17 eV, and may move the onsets by as much."]}, "run_times": {"this_property": ["HSE06 single point (8 atoms, 16 k-points): 8 s on 16 vCPUs (Intel Xeon).", "r²SCAN+rVV10 single point with independent-particle optics (8 atoms, 54 k-points, 82 bands, k·p interpolation between the k-points): 66 s on 4 vCPUs (Intel Xeon).", "r²SCAN+rVV10 single point with independent-particle optics (8 atoms, 54 k-points, 1 k-point for the optics, 27 empty bands): 30 s on 4 vCPUs (Intel Xeon).", "Together these used 8.5 vCPU-minutes."]}}